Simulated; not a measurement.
{"formula": "MgZn7O8", "space_group": "Cm", "property": "dielectric response", "method": {"name": "r²SCAN perturbation theory, at 0 K", "program": "dft", "known_error": "In our tests against measurements, in r²SCAN, electronic permittivities of main-group and closed-shell compounds were typically 4% too high (65 crystals), and static ones under 20 were 4% off (85, mostly measured at room temperature)."}, "notes": ["The indices and the reflectance, at normal incidence, hold well below the gap and above the vibrations, and the polarisability is by Clausius and Mossotti's relation. A single permittivity is a mean over directions, and the single index and the reflectance follow from the mean electronic permittivity. The principal indices are listed lowest first, and the birefringence is their spread.", "Tensors have x along a and y in the plane of a and b, and a Born tensor is that of the atom at its site's listed position, with a row for each direction of the field. An element's sites are numbered in the structure's order.", "The listed frequencies are harmonic, at Γ and transverse, with each degenerate set given once. Stability away from Γ wasn't calculated.", "The static permittivity is for a cell that keeps its shape, so it leaves out any part from a piezoelectric strain.", "The remaining notes are on the crystal's structure and ground state.", "The gap of an oxide of Zn, Cd, In or tetravalent Sn in r²SCAN is often half the real one."], "caution": "Some of these results are doubtful; see the notes after them.", "values": {"static_permittivity": 8.51, "electronic_permittivity": 4.06, "ionic_permittivity": 4.45, "refractive_index": 2.01, "principal_refractive_indices": [2.009, 2.01, 2.024], "birefringence": 0.015, "reflectance_below_the_gap": 0.113, "electronic_polarisability_Å3_per_formula_unit": 22.8, "static_permittivity_tensor": [[9.1, 0, 0], [0, 8.22, 0], [0, 0, 8.21]], "electronic_permittivity_tensor": [[4.1, 0, 0], [0, 4.04, 0], [0, 0, 4.04]], "born_charges_e": [{"site": "Mg", "mean": 1.93, "tensor": [[1.99, 0, 0.01], [0, 1.9, 0], [0, 0, 1.9]]}, {"site": "Zn1", "mean": 2.1, "tensor": [[2.11, 0, 0.1], [0, 2.09, 0], [0.01, 0, 2.1]]}, {"site": "Zn2", "mean": 2.07, "tensor": [[2.14, 0, -0.03], [0, 1.94, 0], [-0.03, 0, 2.13]]}, {"site": "Zn3", "mean": 2.09, "tensor": [[2.08, 0, 0], [0, 2.08, 0], [-0.09, 0, 2.1]]}, {"site": "Zn4", "mean": 2.07, "tensor": [[2.16, -0.04, 0.01], [-0.03, 2.08, -0.08], [0.01, -0.08, 1.99]]}, {"site": "Zn5", "mean": 2.07, "tensor": [[2.06, -0.09, -0.05], [-0.08, 2.09, 0], [0.04, 0, 2.07]]}, {"site": "O1", "mean": -2.04, "tensor": [[-1.82, 0, 0.01], [0, -2.12, 0], [-0.01, 0, -2.17]]}, {"site": "O2", "mean": -2.1, "tensor": [[-2.09, 0, -0.02], [0, -2.11, 0], [-0.01, 0, -2.1]]}, {"site": "O3", "mean": -2.12, "tensor": [[-2.15, 0, 0], [0, -2.11, 0], [0.02, 0, -2.11]]}, {"site": "O4", "mean": -2.02, "tensor": [[-2.16, 0, 0.1], [0, -2.11, 0], [0.11, 0, -1.78]]}, {"site": "O5", "mean": -2.0, "tensor": [[-2.13, -0.1, -0.04], [-0.1, -1.86, 0.14], [-0.05, 0.14, -2.02]]}, {"site": "O6", "mean": -2.1, "tensor": [[-2.13, -0.01, -0.01], [0.03, -2.09, -0.02], [0, -0.02, -2.07]]}], "infrared_active_frequencies_cm-1": [89, 97, 98, 110, 111, 115, 116, 116, 117, 126, 134, 142, 150, 183, 241, 259, 261, 265, 315, 322, 329, 382, 405, 405, 428, 431, 435, 442, 447, 448, 452, 453, 454, 469, 480, 511, 519, 523, 539, 545, 548, 549, 551, 553, 554], "permittivity_that_each_adds": [0.0, 0.0, 0.0, 0.0, 0.0, 0.0, 0.0, 0.0, 0.0, 0.0, 0.01, 0.01, 0.01, 0.01, 0.0, 0.0, 0.0, 0.0, 0.09, 0.09, 0.08, 1.46, 1.16, 1.17, 0.0, 0.0, 0.04, 0.02, 0.0, 0.0, 0.01, 0.0, 0.0, 0.01, 0.03, 0.05, 0.07, 0.09, 0.0, 0.01, 0.0, 0.0, 0.01, 0.01, 0.01], "other_optical_frequencies_cm-1": [], "highest_polar_longitudinal_frequency_cm-1": 604}, "structure": {"cell": {"a": 10.398, "b": 6.478, "c": 7.649, "beta": 132.82}, "sites": [["Mg", "2a", 0, 0, 0], ["Zn", "2a", 0.0854, 0, 0.6678], ["Zn", "2a", 0.5023, 0, 0.0019], ["Zn", "2a", 0.5832, 0, 0.6656], ["Zn", "4b", 0.2499, 0.2514, 0.4994], ["Zn", "4b", 0.3349, 0.2482, 0.167], ["O", "2a", 0.1894, 0, 0.9999], ["O", "2a", 0.2754, 0, 0.6672], ["O", "2a", 0.6926, 0, 0.0006], ["O", "2a", 0.775, 0, 0.6682], ["O", "4b", 0.0245, 0.2493, 0.166], ["O", "4b", 0.441, 0.2505, 0.5001]], "relaxed_in": "r²SCAN", "starting_structure": "an ordered model of a disordered alloy, made by putting other elements into a structure from the Materials Project or the Crystallography Open Database and relaxing it with the learned potential PET-OMat"}, "ground_state": {"method": "r²SCAN", "program": "dft", "energy_above_hull_meV_per_atom": 12, "magnetic_order": "none"}, "notes_on_the_results": {"notes": ["The k-mesh may be coarse for the vibrations. It wasn't refined further, since a small error in their forces would change the static permittivity by under 4%.", "Of the 4.45 that the ions add to the mean permittivity, 1.46 comes from the vibration at 382 cm⁻¹ (kinetic energy 78% O and 17% Zn), 1.17 from that at 405 cm⁻¹ (81% O and 17% Zn) and 1.16 from that at 405 cm⁻¹ (81% O and 17% Zn). The polar vibrations' mean frequency, weighted by what each adds and taken over inverse squares, is 396 cm⁻¹. That leaves out those under 315 cm⁻¹, which together add only 0.04.", "The lowest optical vibration's kinetic energy is 85% Zn and 14% O, and the highest one's 92% O."]}, "run_times": {"this_property": ["r²SCAN DFPT Γ-point phonons, permittivity and Born charges with their ground state (16 atoms, 96 k-points, 336-point k-mesh for the density and further k-points of its own for the field's response): 19 min on 4 vCPUs (Intel Xeon Platinum 8488C)."]}}